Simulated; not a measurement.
{"formula": "AuF", "space_group": "Pnma", "property": "optical response and colour of a metal", "method": {"name": "r²SCAN+rVV10", "program": "dft", "known_error": "In our tests on 21 metals, its reflectance near 633 nm missed the measured one by 4 percentage points in the median, but by 19 to 28 in copper, TiN and AuAl₂, and in an earlier test by 38 in VN."}, "notes": ["The spectrum is that of independent particles, without local fields or spin–orbit coupling. The free electrons' damping isn't calculated, but taken as 0.1 eV. The transitions between bands are smeared by 0.1 eV, and their lifetimes, which would smooth peaks and dips, are left out.", "A reflectance is a flat surface's at normal incidence, and the colour is that of its mirror reflection in daylight. They and ε are means over polarisations. The film is free-standing and has that mean ε, and the sunlight is AM1.5G. The sphere is far smaller than the wavelength, and a value for a range is a mean over photon energy."], "caution": "Some of these results are doubtful; see the notes after them.", "values": {"unscreened_plasma_energy_of_free_electrons_eV": null, "polarisation_of_plasmon_and_onset": "none, as they are those of the mean ε", "lowest_plasmon_eV": null, "interband_onset_eV": null, "reflectance_percent": {"450 nm": 33, "550 nm": 35, "633 nm": 37, "650 nm": 37}, "permittivity_at_633_nm": {"ε1": 6.5, "ε2": 9.2}, "interband_ε2": {"0.5 eV": 5.2, "0.75 eV": 4.0, "1 eV": 3.7, "1.25 eV": 3.8, "1.5 eV": 4.5, "2 eV": 8.2, "3 eV": 12, "5 eV": 3.5}, "colour_CIELAB": {"L*": 66, "a*": 1, "b*": 2, "C*": 2}, "sunlight_absorbed_by_an_opaque_piece_percent": 67, "daylight_through_a_10_nm_film_percent": 51, "width_of_hyperbolic_range_eV": 0.0, "absorption_of_a_small_sphere_in_water_um2_per_um3": {"400 to 700 nm": 10, "700 to 1350 nm": 2.2}, "mean_interband_ε2_from_800_to_2500_nm": 4.1}, "structure": {"cell": {"a": 11.145, "b": 3.328, "c": 3.155}, "sites": [["Au", "4c", 0.0768, 0.25, 0.1233], ["F", "4c", 0.3149, 0.25, 0.8108]], "relaxed_in": "r²SCAN+rVV10", "starting_structure": "a calculated one from the Open Quantum Materials Database"}, "ground_state": {"method": "r²SCAN+rVV10", "program": "dft", "energy_above_hull_meV_per_atom": 36, "magnetic_order": "none"}, "notes_on_the_results": {"notes": ["In this method it is a semimetal, whose few free carriers depend on how the Fermi level is smeared. Their plasma energy comes out about 0.8 eV (0.3 along a, 0.9 along b and 0.9 along c), which is too rough to count as a value, and the plasmon gets none either.", "Up to 8 eV, the mean ε₂ of the transitions between bands has local peaks of 5.1 at 0.5 eV, 11 at 1.9 eV, 14 at 3.1 eV and 4.4 at 7.0 eV. It is already over 1 at 0.3 eV, the lowest energy that is looked at, so no onset is given.", "At 633 nm, by axis, ε is 12 + 0.93i along a, 0.43 + 23i along b and 7.3 + 3.5i along c. Depending on the polarisation, it reflects 30% along a, 56% along b and 24% along c, a contrast of 31 points by the unrounded values.", "Between 0.5 and 5 eV, a small sphere of it in water absorbs with its most prominent peak at 4.60 eV, where its cross-section for each volume is 49 μm² per μm³ and ε is 0.05 + 4.6i for the polarisation that absorbs most. The sphere's plasmon needs ε₁ near −3.5 and a small ε₂.", "From 3.17 eV to 3.78 eV, ε₁ is negative for one polarisation and positive for another, and that is the widest of several such stretches. But to count as hyperbolic it has to be larger in size than ε₂ in both, and no such range is 0.05 eV wide. Within that stretch it comes nearest at 3.40 eV, where ε is −4.6 + 8.8i along a, 4.4 + 8.8i along b and 1.2 + 7.2i along c.", "r²SCAN+rVV10 puts the filled d bands of Au too high, so any transitions from them begin too low, in a true metal by some tenths of an eV. Local fields would change ε most for light polarised perpendicular to its chains.", "The remaining notes are on the crystal's structure and ground state.", "The ground state's bands, in r²SCAN+rVV10, touch or overlap only slightly, and that functional can close a real gap."]}, "run_times": {"this_property": ["r²SCAN+rVV10 single point with independent-particle optics (8 atoms, 528 k-points, 264-point k-mesh for the optics, 89 bands, k·p interpolation between the k-points): 54 s on 4 vCPUs (AMD EPYC)."]}}